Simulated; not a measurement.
{"formula": "Ag8Zn", "space_group": "I4/mmm", "property": "orbital make-up of the electronic states", "method": {"name": "r²SCAN, with Löwdin's projections of the states", "program": "our DFT code", "known_error": "In our tests on 61 crystals, our DFT code and VASP agreed within 0.05 eV on a centre and 1 point on a share nine times in ten, but another choice of orbitals often changes a share by 10 to 60% of itself, and typically moves a centre by 0.1 eV, or by 0.3 for an early metal's d and 0.7 for a metal's p."}, "notes": ["Our DFT code projects the states on free atoms' orbitals, made orthogonal by Löwdin's method, and our own script averages over energy, so counts and shares are approximate.", "A shell's centre is the mean energy of the middle 80% of its filled states, over all its element's atoms, and its marks are the means around their 10% and 90% points. Its count includes its share of the bonds, so a formally empty shell has one too.", "In our tests against measurement (in arXiv:1505.05245 and arXiv:2007.11150), r²SCAN put the d states of Zn and Cd 1.6 to 3.2 eV too high.", "Energies are from the Fermi level, and states are counted down to −12 eV, or −17 for Zn 3d. A shell may have gaps between its marks, so its centre is a mean and needn't be a level. Weight in a distant band can pull a mark far out, and the centre too.", "Densities of states are of both spins, and are converged to about 5%, except beside narrow peaks and in dips. Those at the Fermi level are averaged over about 0.1 eV, so beside a steep edge they take in its tail."], "caution": "Some of these results are doubtful; see the notes after them.", "values": {"filled_shells": {"Ag 4d": {"electrons_per_atom": 9.9, "centre_eV": -4.84, "lower_mark_eV": -6.2, "upper_mark_eV": -3.6}, "Zn 3d": {"electrons_per_atom": 10.0, "centre_eV": -7.72, "lower_mark_eV": -7.8, "upper_mark_eV": -7.1}}, "states_at_the_fermi_level_per_eV_per_atom": 0.26, "mean_states_per_eV_per_atom_in_ranges_from_the_fermi_level": {"−1.5 to 0 eV": 0.25, "−0.3 to 0 eV": 0.28, "0 to 0.3 eV": 0.28, "0 to 1.5 eV": 0.26}, "shares_at_the_fermi_level_percent": {"Ag 4d": 12, "the rest": 88}, "states_at_the_fermi_level_per_eV_per_atom_of_its_element": {"Ag 4d": 0.036, "Zn 3d": 0.004}}, "structure": {"cell": {"a": 9.637, "c": 3.294}, "sites": [["Ag", "8h", 0.3386, 0.3386, 0], ["Ag", "8i", 0.3338, 0, 0], ["Zn", "2a", 0, 0, 0]], "relaxed_in": "r²SCAN", "starting_structure": "a calculated one from the Alexandria database"}, "ground_state": {"method": "r²SCAN", "program": "our DFT code", "energy_above_hull_meV_per_atom": 34, "magnetic_order": "none"}, "notes_on_the_results": {"notes": ["Within 1.5 eV of the Fermi level the density of states, per eV and atom and averaged over about 0.1 eV, is highest (0.29) at +0.05 eV. Within 1.5 eV of the Fermi level it is lowest (0.23) at the lower end of that range.", "The rest of the states lies in shells that aren't named, such as most elements' outer s, or in no orbital, as between the atoms. At the Fermi level it is so large that the named shells are a poor description. Most metals' empty p shells aren't projected on, so their neighbours' counts and shares take in part of that weight.", "The remaining notes are on the crystal's structure and ground state.", "Another structure of this formula, one from Alexandria in space group I4/mmm too, with much the same sites, lies 25 meV per atom below the crystal."]}, "run_times": {"this_property": ["Our DFT code, r²SCAN single point with density of states (9 atoms, 11×11×11 k-mesh, 21×21×21 k-mesh for the density of states): 78 s on 16 vCPUs (Intel Xeon)."]}}